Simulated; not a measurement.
{"formula": "Na6CdSi2", "space_group": "C2/m", "property": "effective masses", "method": {"name": "r²SCAN without spin–orbit coupling or phonons, as the bare bands' conductivity masses, averaged over each edge's carriers at 300 K", "program": "The DFT code and BoltzTraP2 26.3.1", "known_error": "In our tests against HSE06 with spin–orbit coupling, r²SCAN's mean masses were 8% off for the electrons of 12 semiconductors and 13% off for the holes of nine, which were mostly too light."}, "notes": ["A carrier's mass is the harmonic mean over directions.", "The distance to the next band is the least at one k-point, among the states within 0.1 eV of the edge.", "Coordinates of k are in the reciprocal axes of the conventional cell."], "caution": "Some of these results are doubtful; see the notes after them.", "values": {"electron_mass_mₑ": 0.36, "electron_masses_by_direction_mₑ": {"at 20° from the normal to the ab plane": 0.25, "along b": 0.4, "at 20° from a": 0.51}, "electron_density_of_states_mass_mₑ": 1.2, "effective_density_of_conduction_states_at_300_K_per_cm3": 3.3e+19, "conduction_bottom_at": "near k = (0.49, 0.48, 0.27)", "distance_to_the_next_conduction_band_eV": 0.46, "hole_mass_mₑ": 0.54, "hole_masses_by_direction_mₑ": {"along b": 0.23, "at 7° from [101]": 0.83, "at 2° from [10−1]": 8.7}, "hole_density_of_states_mass_mₑ": 1.3, "effective_density_of_valence_states_at_300_K_per_cm3": 3.8e+19, "valence_top_at": "zone-boundary point k = (0, 0, 0.5)", "distance_to_the_next_valence_band_eV": 0.33}, "structure": {"cell": {"a": 9.956, "b": 5.182, "c": 9.081, "beta": 99.94}, "sites": [["Na", "4i", 0.1797, 0, 0.5815], ["Na", "4i", 0.2912, 0, 0.9206], ["Na", "4i", 0.4746, 0, 0.2728], ["Cd", "2a", 0, 0, 0], ["Si", "4i", 0.1571, 0, 0.2496]], "relaxed_in": "r²SCAN", "starting_structure": "a calculated one from the Open Quantum Materials Database"}, "ground_state": {"method": "r²SCAN", "program": "dft", "energy_above_hull_meV_per_atom": 30, "magnetic_order": "none"}, "notes_on_the_results": {"notes": ["HSE06 puts the conduction bottom at Γ, so the electrons' masses may differ from these.", "The remaining notes are on the crystal's structure and ground state.", "In r²SCAN, a gap as narrow as this crystal's is often half the real one, or less."]}, "run_times": {"this_property": ["r²SCAN single point with band energies, 5 runs (9 atoms, 108 k-points): from 6 s (bands at 78 k-points) to 15 s (bands at 279 k-points) on 16 vCPUs, summing to 48 s.", "r²SCAN single point with band energies (9 atoms, 108 k-points, bands at 1 k-point): 6 s on 4 vCPUs (Intel Xeon).", "BoltzTraP2, band interpolation and Boltzmann transport (9 atoms, 3 bands, 568 irreducible k-points): 6 s on 4 vCPUs (AMD EPYC).", "Together these used 14 vCPU-minutes."]}}